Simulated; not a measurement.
{"formula": "In11S16", "space_group": "P-4m2", "property": "plasma frequency and Fermi velocity", "method": {"name": "r²SCAN", "program": "The DFT code and BoltzTraP2 26.3.1", "known_error": "In our tests on 28 metals, its plasma frequencies missed the measured ones by 13% in the median and were mostly too high, most of all in the magnets Fe and FeSn, at 1.7 and 2.6 times the measured."}, "notes": ["BoltzTraP2 interpolated the bands from 48 irreducible k-points. The sums over the Fermi surface are at 300 K, without spin–orbit coupling. The plasma frequency is Drude's, unscreened. All electrons are taken to have one mean free path λ, which isn't calculated. Correlations that make electrons heavier are left out."], "structure": {"cell": {"a": 7.713, "c": 10.911}, "sites": [["In", "1a", 0, 0, 0], ["In", "2g", 0, 0.5, 0.2553], ["In", "4j", 0.2677, 0, 0.3772], ["In", "4k", 0.2529, 0.5, 0.8664], ["S", "4j", 0.2258, 0, 0.6183], ["S", "4j", 0.2638, 0, 0.1297], ["S", "4k", 0.2384, 0.5, 0.6347], ["S", "4k", 0.2634, 0.5, 0.1121]], "relaxed_in": "r²SCAN", "starting_structure": "a calculated one from the Materials Project"}, "values": {"plasma_frequency_eV": 1.87, "rms_fermi_velocity_1e5_m_per_s": 4.77, "resistivity_times_mean_free_path_1e-16_ohm_m2": 71.3, "lowest_plasma_frequency_eV": 1.54, "highest_plasma_frequency_eV": 2.02, "resistivity_times_mean_free_path_along_best_axis_1e-16_ohm_m2": 63.7, "resistivity_times_mean_free_path_along_worst_axis_1e-16_ohm_m2": 93.5}, "ground_state": {"method": "r²SCAN", "program": "dft", "energy_above_hull_meV_per_atom": 18, "magnetic_order": "none"}, "notes_on_the_results": {"notes": ["The plasma frequency is 2.02 eV in the ab plane and 1.54 along c, with a root mean square of 1.87. On their own k-mesh, these sums have 0.14 states per eV and atom at the Fermi level.", "The resistivity times λ is 63.7 × 10⁻¹⁶ Ω m² in the ab plane and 93.5 along c, with a harmonic mean of 71.3.", "The remaining notes are on the crystal's structure and ground state.", "The ground state's Fermi level lies about 1.3 eV above a gap of about 0.8 eV, with 1 electron between them for every 27 atoms."]}, "run_times": {"this_property": ["r²SCAN single point with band energies, 3 runs (27 atoms, 72 k-points): from 31 s (bands at 20 k-points) to 2.3 min (bands at 320 k-points) on 16 vCPUs (AMD EPYC), summing to 3.5 min.", "BoltzTraP2, band interpolation and Boltzmann transport, 2 runs (27 atoms): 3 s (5 bands, 20 irreducible k-points) and 3 s (6 bands, 48 irreducible k-points) on 4 vCPUs (AMD EPYC).", "Together these used 56 vCPU-minutes."]}}